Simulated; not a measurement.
{"formula": "LiAgBr4", "space_group": "C2/c", "property": "relaxed structure and formation energy", "method": {"name": "r²SCAN+rVV10", "program": "dft", "known_error": "On layered crystals in our tests, it missed measured formation enthalpies by 0.08 eV per atom and volumes by 1.9% on average. Its competing phases and elements may have used any of our builds. Put on one zero, their energies agreed within 0.13 meV per atom in nine of ten, but about one magnetic run in fifty ended in another state."}, "notes": ["A learned potential took the relaxation's first steps, and DFT finished it. No distortion of lower symmetry was looked for, except any that an order of spins or orbitals brings, so the crystal may be unstable against one.", "The hull is built from a list of measured and predicted phases of these elements, in the same method. Most of those were relaxed by a learned potential and then loosely by DFT, which in a few left the potential's cell as it was.", "In our tests the cohesive energies of 22 transition metals missed by 0.4 eV per atom on average, and a compound carries its elements' errors in proportion.", "A label such as Br1 counts that element's sites, in the structure's order.", "The formation energy is relative to bcc Li, fcc Ag and solid Br₂.", "Our list of phases has no other structure of this formula, so none was compared."], "caution": "Some of these results are doubtful; see the notes after them.", "structure": {"cell": {"a": 7.385, "b": 13.808, "c": 7.185, "beta": 119.94}, "sites": [["Li", "4e", 0, 0.1804, 0.25], ["Ag", "4e", 0, 0.6831, 0.25], ["Br", "8f", 0.2257, 0.1889, 0.7251], ["Br", "8f", 0.2353, 0.4423, 0.7437]], "relaxed_in": "r²SCAN+rVV10", "before_relaxation": {"source": "a calculated one from the Alexandria database", "space_group": "C2/c", "cell": {"a": 7.468, "b": 13.922, "c": 7.849, "beta": 117.66}, "sites": [["Li", "4e", 0, 0.1812, 0.25], ["Ag", "4e", 0, 0.683, 0.25], ["Br", "8f", 0.2298, 0.1906, 0.7292], ["Br", "8f", 0.2368, 0.4419, 0.7438]]}}, "values": {"formation_energy_eV_per_atom": -0.689, "energy_above_hull_meV_per_atom": 45, "cohesive_energy_eV_per_atom": 2.47, "band_gap_eV": 0.59, "gap_is_direct": false, "least_direct_gap_eV": 0.85, "density_g_per_cm3": 4.54, "volume_Å3_per_atom": 26.45, "magnetic_order": "none", "dimensions_of_bonding": 2, "is_polar": false, "nearest_neighbours_Å": {"Ag–Br": 2.47, "Li–Br": 2.57}, "neighbours": {"Li": "6 Br (2 at 2.57, 2 at 2.65 and 2 at 2.96 Å) [LiBr₆ octahedron, uneven bonds, angles 84 to 98°]", "Ag": "6 Br (2 at 2.47, 2 at 2.50 and 2 at 3.27 Å)", "Br1": "2 Ag at 2.50 and 3.27 Å and 2 Li at 2.65 and 2.96 Å", "Br2": "1 Ag at 2.47 Å and 1 Li at 2.57 Å"}, "shortest_distances_of_other_pairs_Å": {"Li–Ag": 3.69}, "lowest_mixture_of_other_formulas": [{"formula": "Ag3Br4", "space_group": "C2/m", "share_of_atoms": 0.389, "formation_energy_eV_per_atom": -0.397, "structure_is_by_analogy": true}, {"formula": "LiBr", "space_group": "Fm-3m", "share_of_atoms": 0.333, "formation_energy_eV_per_atom": -1.736, "structure_is_from": "the Materials Project"}, {"formula": "Br2", "share_of_atoms": 0.278}], "energy_above_that_mixture_meV_per_atom": 45}, "notes_on_the_results": {"notes": ["With a gap as narrow as this crystal's, r²SCAN+rVV10 can put the wrong valley lowest, as it does in Ge.", "Through its 6 Br, Li shares edges with 2 Li and 4 Ag, and corners with 2 Ag. Through its 6 Br, Ag shares edges with 4 Li and 2 Ag, and corners with 2 Li.", "The strongest bonds, judged by their lengths, form layers, and the shortest contact between those is Br–Br at 3.42 Å.", "No lower state came from starting with parallel or opposed spins.", "The band gap is indirect, from the zone-boundary point k = (0, 1, 0) to a point near k = (0.36, 0.09, 0.13). The least direct gap lies at a point near k = (0.25, 0, −0.11). Here k is in the reciprocal axes of the conventional cell.", "At its size, the gap in r²SCAN+rVV10 is typically 20 to 40% too narrow, by our tests, and can be under half the real one."]}, "run_times": {"relaxation_and_ground_state": ["The learned potential PET-MAD, first guess at the structure, which DFT may not use (12 atoms): 12 s on 4 vCPUs (AMD EPYC).", "r²SCAN+rVV10 single point, 3 runs (12 atoms): from 14 s (45 k-points, light settings) to 31 s (45 k-points, spin-polarised, light settings) on 4 vCPUs (Intel Xeon), summing to 70 s.", "r²SCAN+rVV10 single point (12 atoms, 128 k-points): 7 s on 16 vCPUs (Intel Xeon).", "r²SCAN+rVV10 relaxation, 2 runs (12 atoms): 10 s (120 k-points, 2 steps) and 12 s (60 k-points, 7 steps) on 16 vCPUs (Intel Xeon).", "r²SCAN+rVV10 single point with band energies, 3 runs (12 atoms, 90 k-points): from 9 s (bands at 15 k-points) to 17 s (bands at 48 k-points) on 16 vCPUs (Intel Xeon), summing to 40 s.", "Together these used 24 vCPU-minutes."]}}